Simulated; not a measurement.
{"formula": "CuWO4", "space_group": "P-1", "property": "the elastic constants, and the bulk, shear and Young's moduli", "method": {"name": "small strains, starting from the crystal as relaxed in vdW-DF3-opt2", "program": "VASP 6.6.1", "run_in": "vdW-DF3-opt2", "as_run": ["VASP strained the relaxed crystal, in vdW-DF3-opt2."], "by_quantity": ["bulk modulus: vdW-DF3-opt2, Hill's mean"], "in_general": "The cell is strained slightly along each independent direction, its atoms are relaxed, and the elastic constants are read from the stresses, in the ground state's own method and magnetic order. The moduli are Hill's means for a dense polycrystal at 0 K. They say how a perfect crystal gives at first, and nothing of when it yields or breaks. Our DFT code, VASP or ABINIT gives the forces and stresses, and our own scripts fit the constants to them. Outside our DFT code they also relax the atoms, and they correct VASP's stress for its cutoff."}, "notes": ["VASP strained the relaxed crystal, in vdW-DF3-opt2."], "caution": "Some of these results are doubtful; see the notes after them.", "values": {"bulk_modulus_in_GPa": 111, "shear_modulus_in_GPa": 53, "Young's_modulus_in_GPa": 137}, "structure": {"cell": {"a": 4.7, "b": 4.897, "c": 5.906, "alpha": 87.61, "beta": 82.54, "gamma": 87.19}, "sites": [["Cu", "2i", 0.0035, 0.2499, 0.3416], ["W", "2i", 0.4827, 0.2536, 0.8282], ["O", "2i", 0.2327, 0.906, 0.3808], ["O", "2i", 0.2502, 0.4292, 0.648], ["O", "2i", 0.2813, 0.9462, 0.9119], ["O", "2i", 0.2846, 0.4293, 0.1189]], "relaxed_in": "vdW-DF3-opt2", "starting_structure": "a measured one from the Crystallography Open Database"}, "notes_on_the_results": {"notes": ["Elastic constants in GPa (atoms relaxed under strains of about 1%, x along a and y in the plane of a and b): C₁₁ = 174, C₁₂ = 105, C₁₃ = 98.5, C₂₂ = 281, C₂₃ = 105, C₃₃ = 180, C₄₄ = 71.0, C₅₅ = 51.2, C₆₆ = 71.5, C₁₄ = −6.5, C₁₅ = −46.5, C₁₆ = −35.4, C₂₄ = −21.6, C₂₅ = −18.6, C₂₆ = −54.6, C₃₄ = −25.7, C₃₅ = −45.3, C₃₆ = −12.6, C₄₅ = 6.0, C₄₆ = 1.1, C₅₆ = −3.3.", "A polycrystal, by Hill's mean: bulk modulus 111 GPa, shear modulus 53.0 GPa, Young's modulus 137 GPa, Poisson's ratio 0.29. The crystal is so anisotropic that the mean is only a rough guide, since Reuss's and Voigt's bounds put the bulk modulus between 81.9 and 139 GPa."]}, "run_times": {"this_calculation": ["The learned potential PET-OMat, finite-difference Hessian to precondition DFT's relaxation, 13 runs (12 atoms): 10 to 13 s each on 4 vCPUs (Intel Xeon), summing to 2.5 min.", "VASP, vdW-DF3-opt2 relaxation in a fixed cell for the elastic constants, 13 runs (12 atoms, 1,440 k-points, spin-polarised): from 2.6 h to 3.8 h (both of those: 4 steps) on 16 vCPUs, summing to 40 h.", "Together these used 648 vCPU-hours."]}}